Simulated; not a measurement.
{"formula": "BaSr2Ti2O7", "space_group": "I4/mmm", "property": "refractive index and optical absorption", "method": {"name": "r²SCAN by independent particles, moved to HSE06's gap, without excitons, local fields, phonons or spin–orbit coupling", "program": "dft", "known_error": "In our tests on 54 crystals with direct gaps over 1.2 eV, it missed the refractive index measured below the gap by 3% on average, while Abbe numbers were about a quarter too high, and absorption near the edge was often only half the measured."}, "notes": ["The onsets share the error of HSE06's gap. In our tests on 25 oxides of early transition metals to which it gave 2 to 4 eV, HSE06 missed the measured gap, mostly an edge of absorption, by 0.4 eV on average, and was usually too wide.", "The remaining notes are on the crystal's structure and ground state.", "The gap in r²SCAN is typically 20 to 30% too narrow, by our tests."], "structure": {"cell": {"a": 3.945, "c": 20.524}, "sites": [["Ba", "2a", 0, 0, 0], ["Sr", "4e", 0, 0, 0.1848], ["Ti", "4e", 0, 0, 0.3997], ["O", "2b", 0, 0, 0.5], ["O", "4e", 0, 0, 0.3057], ["O", "8g", 0, 0.5, 0.0999]], "relaxed_in": "r²SCAN", "starting_structure": "a calculated one, made by putting other elements into a structure from the Materials Project or the Crystallography Open Database and relaxing it with the learned potential PET-OMat"}, "values": {"refractive_index_at_long_wavelengths": 2.14, "electronic_permittivity": 4.6, "refractive_index_at_589_nm": 2.22, "refractive_index_at_589_nm_by_polarisation": {"across c": 2.21, "along c": 2.24}, "birefringence_at_long_wavelengths": 0.028, "birefringence_at_589_nm": 0.031, "abbe_number": 21, "onset_of_direct_absorption_at_1_per_μm_eV": 4.01, "onset_above_band_gap_eV": 0.67, "onset_of_direct_absorption_at_10_per_μm_eV": 4.28, "direct_absorption_at_589_nm_per_μm": 0, "efficiency_of_an_ideal_solar_cell_0.5_μm_thick_by_direct_absorption_percent": 0.6}, "ground_state": {"method": "r²SCAN", "program": "dft", "energy_above_hull_meV_per_atom": 3, "magnetic_order": "none"}, "notes_on_the_results": {"notes": ["Every transition is moved up by 1.07 eV, which makes the least direct gap 3.54 eV, as in HSE06. The band gap in HSE06 is 3.35 eV, and without phonons nothing is absorbed between the two.", "The transition across r²SCAN's least direct gap, at Γ, is weak: its Kane energy 2|p|²/m is 0.29 eV, as a mean over polarisations (0.44 across c and 0.00 along c). That is summed over the 2 transitions within about 0.03 eV of the lowest. The first transition at that point whose mean Kane energy is 1 eV or more lies 0.52 eV higher.", "Direct absorption that is under 1 per μm, but can still matter in a thick piece, begins at the least direct gap of 3.54 eV.", "Some polarisation reaches 1 per μm at 3.56 eV, and at 4.09 eV all of them do, a spread of 0.53 eV. By axis, it is first reached at 3.56 eV across c and 4.09 eV along c. In between, the strongest absorption falls back to 1.1 per μm, at 3.88 eV.", "Up to 11 eV, the mean ε₂, smoothed, has peaks of 6.2 at 5.9 eV, 5.3 at 8.7 eV and 4.7 at 10.5 eV."]}, "run_times": {"this_property": ["HSE06 single point with band energies (12 atoms, 64 k-points, bands at 3 k-points): 19 s on 16 vCPUs (AMD EPYC).", "r²SCAN single point with independent-particle optics, 2 runs (12 atoms, 100 k-points): 11 s (1 k-point for the optics, 43 empty bands) and 2.6 min (61 empty bands) on 4 vCPUs (AMD EPYC).", "Together these used 16 vCPU-minutes."]}}